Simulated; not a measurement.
{"series": "exchange with a surface group, as the crystal changes (reaction: AsH₃(g) + Cl* → AsH₂* + HCl(g); face: (001)-β2(2×4); cover of the other sites: none; site: a threefold atom at the trench's edge and the dimer atom that it bears; other atom's group: H)", "what_changes": "the crystal", "about": "These values are gathered from the members' own records, and the series may have further members that aren't given here. A pair of members is compared in the methods that have both. The methods disagree on it if two put it in opposite orders, each by more than any stated margin, and it's otherwise too close to tell if one is within that margin. Signs are counted likewise. A percentage is null where the mean size is within the margin. Agreement between methods doesn't show that they're right.", "quantities": [{"quantity": "the largest rise on the whole way from the reactants to the products, any desorption included, in eV", "methods_and_checks": ["Plane-wave PAW DFT on slabs in the DFT code, with no zero-point terms. A learned potential proposed the structures, r²SCAN+rVV10 converged them, and any other method is a single point on those. This sort of step hasn't been checked against measurements. Where 17 of our saddles' energies from the gas were set against experiments, mostly for small molecules on silicon and metals, r²SCAN+rVV10 was off by 0.38 eV on average (70% of their mean size), and too low in 16. On the same structures the error was 0.30 eV (55%) in rev-vdW-DF2, 0.28 eV (51%) in RPBE. RPBE has no dispersion term, so can put a state that dispersion binds, as it does a large adsorbed molecule, far too high. The methods' agreement is therefore also counted without it."], "members": [{"member": "GaAs, at a surface Ga atom at the trench's edge", "note": "No saddle was found. Its own record lists a doubt. Its largest rise ends at a product far above its lowest.", "r²SCAN+rVV10": 1.8, "HSE06-D3(BJ)": 1.85, "rev-vdW-DF2": 1.53, "RPBE": 1.12, "ωB97M-V": 1.85}, {"member": "InAs, at a surface In atom at the trench's edge", "note": "Its own record lists a doubt. It counts from the gas bound at another site.", "r²SCAN+rVV10": 1.41, "HSE06-D3(BJ)": 1.53, "rev-vdW-DF2": 1.25, "RPBE": 1.54}], "agreement": {"margin": 0.03, "all methods but RPBE": {"on_each_member's_sign": {"agree": 2, "disagree": 0}, "on_each_pair's_order": {"agree": 1, "disagree": 0}}, "all methods": {"on_each_member's_sign": {"agree": 2, "disagree": 0}, "on_each_pair's_order": {"agree": 0, "disagree": 1}}, "HSE06-D3(BJ) against r²SCAN+rVV10": {"on_each_member's_sign": {"agree": 2, "disagree": 0}, "on_each_pair's_order": {"agree": 1, "disagree": 0}, "mean_difference": 0.085, "mean_absolute_difference_as_percent_of_the_mean_size": 5.3, "mean_absolute_difference_in_changes_between_members_as_percent_of_their_mean_size": 17.9}, "rev-vdW-DF2 against r²SCAN+rVV10": {"on_each_member's_sign": {"agree": 2, "disagree": 0}, "on_each_pair's_order": {"agree": 1, "disagree": 0}, "mean_difference": -0.215, "mean_absolute_difference_as_percent_of_the_mean_size": 13.4, "mean_absolute_difference_in_changes_between_members_as_percent_of_their_mean_size": 28.2}, "RPBE against r²SCAN+rVV10": {"on_each_member's_sign": {"agree": 2, "disagree": 0}, "on_each_pair's_order": {"agree": 0, "disagree": 1}, "mean_difference": -0.275, "mean_absolute_difference_as_percent_of_the_mean_size": 25.2, "mean_absolute_difference_in_changes_between_members_as_percent_of_their_mean_size": 207.7}}}, {"quantity": "the adsorption energy, in eV", "methods_and_checks": ["Plane-wave PAW DFT on slabs in the DFT code, with no zero-point terms. A learned potential proposed the structures, r²SCAN+rVV10 converged them, and any other method is a single point on those. This sort of step hasn't been checked against measurements. Where 17 of our saddles' energies from the gas were set against experiments, mostly for small molecules on silicon and metals, r²SCAN+rVV10 was off by 0.38 eV on average (70% of their mean size), and too low in 16. On the same structures the error was 0.30 eV (55%) in rev-vdW-DF2, 0.28 eV (51%) in RPBE. RPBE has no dispersion term, so can put a state that dispersion binds, as it does a large adsorbed molecule, far too high. The methods' agreement is therefore also counted without it."], "members": [{"member": "GaAs, at a surface Ga atom at the trench's edge", "note": "Its own record lists a doubt. Its largest rise ends at a product far above its lowest.", "r²SCAN+rVV10": -0.8, "HSE06-D3(BJ)": -0.98, "rev-vdW-DF2": -0.6, "RPBE": -0.08, "ωB97M-V": -0.83}, {"member": "InAs, at a surface In atom at the trench's edge", "note": "Its own record lists a doubt.", "r²SCAN+rVV10": -0.66, "HSE06-D3(BJ)": -0.82, "rev-vdW-DF2": -0.49, "RPBE": -0.05}], "agreement": {"margin": 0.03, "all methods but RPBE": {"on_each_member's_sign": {"agree": 2, "disagree": 0}, "on_each_pair's_order": {"agree": 1, "disagree": 0}}, "all methods": {"on_each_member's_sign": {"agree": 2, "disagree": 0}, "on_each_pair's_order": {"agree": 0, "disagree": 0, "too_close_to_tell": 1}}, "HSE06-D3(BJ) against r²SCAN+rVV10": {"on_each_member's_sign": {"agree": 2, "disagree": 0}, "on_each_pair's_order": {"agree": 1, "disagree": 0}, "mean_difference": -0.17, "mean_absolute_difference_as_percent_of_the_mean_size": 23.3, "mean_absolute_difference_in_changes_between_members_as_percent_of_their_mean_size": 14.3}, "rev-vdW-DF2 against r²SCAN+rVV10": {"on_each_member's_sign": {"agree": 2, "disagree": 0}, "on_each_pair's_order": {"agree": 1, "disagree": 0}, "mean_difference": 0.185, "mean_absolute_difference_as_percent_of_the_mean_size": 25.3, "mean_absolute_difference_in_changes_between_members_as_percent_of_their_mean_size": 21.4}, "RPBE against r²SCAN+rVV10": {"on_each_member's_sign": {"agree": 2, "disagree": 0}, "on_each_pair's_order": {"agree": 0, "disagree": 0, "too_close_to_tell": 1}, "mean_difference": 0.665, "mean_absolute_difference_as_percent_of_the_mean_size": 91.1, "mean_absolute_difference_in_changes_between_members_as_percent_of_their_mean_size": 78.6}}}, {"quantity": "the reaction energy, in eV", "methods_and_checks": ["Plane-wave PAW DFT on slabs in the DFT code, with no zero-point terms. A learned potential proposed the structures, r²SCAN+rVV10 converged them, and any other method is a single point on those. This sort of step hasn't been checked against measurements. Where 17 of our saddles' energies from the gas were set against experiments, mostly for small molecules on silicon and metals, r²SCAN+rVV10 was off by 0.38 eV on average (70% of their mean size), and too low in 16. On the same structures the error was 0.30 eV (55%) in rev-vdW-DF2, 0.28 eV (51%) in RPBE. RPBE has no dispersion term, so can put a state that dispersion binds, as it does a large adsorbed molecule, far too high. The methods' agreement is therefore also counted without it."], "members": [{"member": "GaAs, at a surface Ga atom at the trench's edge", "note": "Its own record lists a doubt. Its largest rise ends at a product far above its lowest.", "r²SCAN+rVV10": 0.46, "HSE06-D3(BJ)": 0.31, "rev-vdW-DF2": 0.41, "RPBE": 0.51, "ωB97M-V": 0.45}, {"member": "InAs, at a surface In atom at the trench's edge", "note": "Its own record lists a doubt.", "r²SCAN+rVV10": 0.44, "HSE06-D3(BJ)": 0.29, "rev-vdW-DF2": 0.4, "RPBE": 0.51}], "agreement": {"margin": 0.03, "all methods but RPBE": {"on_each_member's_sign": {"agree": 2, "disagree": 0}, "on_each_pair's_order": {"agree": 0, "disagree": 0, "too_close_to_tell": 1}}, "all methods": {"on_each_member's_sign": {"agree": 2, "disagree": 0}, "on_each_pair's_order": {"agree": 0, "disagree": 0, "too_close_to_tell": 1}}, "HSE06-D3(BJ) against r²SCAN+rVV10": {"on_each_member's_sign": {"agree": 2, "disagree": 0}, "on_each_pair's_order": {"agree": 0, "disagree": 0, "too_close_to_tell": 1}, "mean_difference": -0.15, "mean_absolute_difference_as_percent_of_the_mean_size": 33.3, "mean_absolute_difference_in_changes_between_members_as_percent_of_their_mean_size": null}, "rev-vdW-DF2 against r²SCAN+rVV10": {"on_each_member's_sign": {"agree": 2, "disagree": 0}, "on_each_pair's_order": {"agree": 0, "disagree": 0, "too_close_to_tell": 1}, "mean_difference": -0.045, "mean_absolute_difference_as_percent_of_the_mean_size": 10.0, "mean_absolute_difference_in_changes_between_members_as_percent_of_their_mean_size": null}, "RPBE against r²SCAN+rVV10": {"on_each_member's_sign": {"agree": 2, "disagree": 0}, "on_each_pair's_order": {"agree": 0, "disagree": 0, "too_close_to_tell": 1}, "mean_difference": 0.06, "mean_absolute_difference_as_percent_of_the_mean_size": 13.3, "mean_absolute_difference_in_changes_between_members_as_percent_of_their_mean_size": null}}}]}